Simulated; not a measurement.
{"formula": "SrLaPt2Zn2", "space_group": "P-3m1", "property": "Bader charges", "method": {"name": "r²SCAN, with Bader's analysis of the density", "program": "our DFT code", "known_error": "In our tests on over 100 crystals, our DFT code's and VASP's mean charges of an element differed by 0.01 e in the median, and by about 0.3 e at most, in perchlorates, where our DFT code's match a calculation with all the electrons."}, "notes": ["A Bader charge is not an oxidation state: in a salt it's usually smaller, and in an alloy it also counts how the atoms share the space.", "Our own script averages the atoms' charges, and gives any maximum of the density on a bond between two like atoms of a non-metal or metalloid to those atoms.", "Electrons between the atoms, as in an electride, count as an atom's unless the density has a maximum there.", "The values leave out spin–orbit coupling."], "structure": {"cell": {"a": 4.416, "c": 8.189}, "sites": [["Sr", "1a", 0, 0, 0], ["La", "1b", 0, 0, 0.5], ["Pt", "2d", "1/3", "2/3", 0.2736], ["Zn", "2d", "1/3", "2/3", 0.7441]], "relaxed_in": "r²SCAN", "starting_structure": "a calculated one from the Alexandria database"}, "values": {"mean_charges_e": {"Sr": 1.4, "La": 1.6, "Pt": -1.51, "Zn": 0.0}, "mean_basin_volumes_Å3": {"Sr": 19.5, "La": 21.1, "Pt": 30.6, "Zn": 18.2}}, "ground_state": {"method": "r²SCAN", "program": "our DFT code", "energy_above_hull_meV_per_atom": 7, "magnetic_order": "none"}, "run_times": {"this_property": ["Our DFT code, r²SCAN single point with Bader charges (6 atoms, 726 k-points): 16 s on 4 vCPUs (AMD EPYC)."]}}